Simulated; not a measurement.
{"formula": "YTi2Ru3", "space_group": "P4/mmm", "property": "Mössbauer parameters", "of": {"nucleus": "99Ru"}, "method": {"name": "r²SCAN", "program": "dft", "known_error": "In our tests its isomer shifts missed 11 measured ones by 0.06 mm/s on average, of a range of 1.9."}, "notes": ["The parameters are for atoms at rest. Velocities are for the γ ray of 89.4 keV. The coupling is eQVzz, for the excited level's tabulated quadrupole moment Q of +231 mb (Stone, IAEA, INDC(NDS)-0833, 2021). A site's number counts its element's sites in the structure's order.", "The isomer shift is against Ru metal, from the density at the nucleus by a straight line that is fitted to the measured shifts of 11 sites. Four of those are complex ions, which we calculated in salts of our own choice. We haven't compared this nucleus's calculated couplings with measured ones."], "structure": {"cell": {"a": 3.143, "c": 9.73}, "sites": [["Y", "1a", 0, 0, 0], ["Ti", "2g", 0, 0, 0.3416], ["Ru", "1d", 0.5, 0.5, 0.5], ["Ru", "2h", 0.5, 0.5, 0.1961]], "relaxed_in": "r²SCAN", "starting_structure": "a guess, made by putting other elements into a known structure and scaling its cell"}, "values": {"sites": {"Ru1": {"isomer_shift_mm_per_s": -0.05, "quadrupole_coupling_mm_per_s": -0.17, "Vzz_1e21_V_per_m2": -2.15, "asymmetry": 0, "Vzz_axis": "along c (towards a neighbouring Ru)"}, "Ru2": {"isomer_shift_mm_per_s": -0.02, "quadrupole_coupling_mm_per_s": 0.32, "Vzz_1e21_V_per_m2": 4.07, "asymmetry": 0, "Vzz_axis": "along c"}}, "mean_isomer_shift_mm_per_s": -0.03}, "ground_state": {"method": "r²SCAN", "program": "dft", "energy_above_hull_meV_per_atom": 53, "magnetic_order": "none"}, "notes_on_the_results": {"notes": ["By Löwdin's projections, Ru1's d orbitals hold 7.45 electrons, and dxy + dx²−y² − (dxz + dyz)/2 − dz² is −0.02, with z along the axis of Vzz; Ru2's d orbitals hold 7.48 electrons, and dxy + dx²−y² − (dxz + dyz)/2 − dz² is −0.01, with z along the axis of Vzz. These counts move charge from anions to cations, so they compare only between sites with like neighbours, and to about 0.03 electron. A positive imbalance makes Vzz more positive, but uneven p orbitals, which aren't counted, often outweigh it."]}, "run_times": {"this_property": ["r²SCAN single point with electric field gradients (6 atoms, 3,888 k-points): 12 s on 16 vCPUs (AMD EPYC).", "r²SCAN single point with electric field gradients (6 atoms, 1,960 k-points): 16 s on 4 vCPUs (AMD EPYC).", "r²SCAN single point (6 atoms, 968 k-points): 17 s on 4 vCPUs (AMD EPYC).", "Together these used 5.4 vCPU-minutes."]}}